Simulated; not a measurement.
{"formula": "NdZnSn", "space_group": "P6_3/mmc", "property": "optical response and colour of a metal", "method": {"name": "r²SCAN", "program": "our DFT code", "known_error": "In our tests on 21 metals, its reflectance near 633 nm missed the measured one by 4 percentage points in the median, but by 19 to 28 in copper, TiN and AuAl₂, and in an earlier test by 38 in VN."}, "notes": ["The spectrum is that of independent particles, without local fields or spin–orbit coupling. The free electrons' damping isn't calculated, but taken as 0.1 eV. The transitions between bands are smeared by 0.1 eV, and their lifetimes, which would smooth peaks and dips, are left out.", "A reflectance is a flat surface's at normal incidence, and the colour is that of its mirror reflection in daylight. They and ε are means over polarisations. The film is free-standing and has that mean ε, and the sunlight is AM1.5G. The sphere is far smaller than the wavelength, and a value for a range is a mean over photon energy. The dip is the lowest clear local minimum from 390 to 750 nm, and its place is only rough.", "The 4f electrons of Nd are held in the core, so every transition from or to them is missing.", "The lowest plasmon is taken as the first energy at which ε₁ rises through zero with an ε₂ under 2, or under 5 if that zero is sharp. The strongest peak of energy loss can lie far higher. Over 8 eV ε₁ often grazes zero, so the plasmon can be many eV wide, and another zero could have counted. Its energy hasn't been tested against measurement.", "The remaining notes are on the crystal's structure and ground state.", "Nd is calculated as trivalent, with its 4f electrons held in the core, so their moment and levels are left out. Its PAW file is pslibrary's, regenerated with an added f projector that was set by agreement with VASP.", "The ground state's values with spin–orbit coupling are our DFT code's without it, plus the changes that VASP finds in r²SCAN, since our DFT code can't add it with our PAW files that hold 4f electrons in the core."], "values": {"unscreened_plasma_energy_of_free_electrons_eV": 2.14, "least_unscreened_plasma_energy_over_polarisations_eV": 1.42, "polarisation_of_plasmon_and_onset": "across c", "lowest_plasmon_eV": 13.13, "interband_onset_eV": null, "reflectance_percent": {"450 nm": 50, "550 nm": 47, "633 nm": 53, "650 nm": 55}, "permittivity_at_633_nm": {"ε1": 1.8, "ε2": 20}, "dip_in_reflectance": {"wavelength_nm": 540, "reflectance_percent": 47}, "interband_ε2": {"0.5 eV": 2.7, "0.75 eV": 11, "1 eV": 25, "1.25 eV": 30, "1.5 eV": 31, "2 eV": 19, "3 eV": 15, "5 eV": 8.6}, "colour_CIELAB": {"L*": 75, "a*": 4, "b*": -1, "C*": 4}, "sunlight_absorbed_by_an_opaque_piece_percent": 48, "daylight_through_a_10_nm_film_percent": 25, "width_of_hyperbolic_range_eV": 0.04, "absorption_of_a_small_sphere_in_water_um2_per_um3": {"400 to 700 nm": 13, "700 to 1350 nm": 3.2}, "mean_interband_ε2_from_800_to_2500_nm": 21}, "structure": {"cell": {"a": 4.525, "c": 16.768}, "sites": [["Nd", "2a", 0, 0, 0], ["Nd", "2b", 0, 0, 0.25], ["Zn", "4f", "1/3", "2/3", 0.1571], ["Sn", "4f", "1/3", "2/3", 0.6164]], "relaxed_in": "r²SCAN", "starting_structure": "a calculated one from the Materials Project"}, "ground_state": {"method": "r²SCAN", "program": "our DFT code", "energy_above_hull_meV_per_atom": 0, "magnetic_order_without_4f_moments": "none"}, "notes_on_the_results": {"notes": ["The free electrons' plasma energy is 2.14 eV (2.4 across c and 1.4 along c). The plasmon is given for light polarised across c, where the crystal conducts best. That polarisation's ε₁ first rises through zero at 0.45 eV, but with an ε₂ of 8.9 that is too damped to count as a plasmon. The lowest zero that is sharp, or has little loss, is the plasmon at 13.13 eV.", "Up to 8 eV, the mean ε₂ of the transitions between bands has a local peak of 31 at 1.5 eV. For light polarised across c, the ε₂ of the transitions between bands is already over 1 at 0.3 eV, the lowest energy that is looked at, so no onset is given. A clear window, in which it stays under 1 just above the plasmon, is looked for only where the plasmon lies under 5 eV.", "At 633 nm, by axis, ε is 4.7 + 22i across c and −3.9 + 17i along c. Depending on the polarisation, it reflects 52% across c and 56% along c, a contrast of 4 points.", "The absorption of a small sphere of it in water has no strong, clear peak between 0.5 and 5 eV, but rises to 58 μm² per μm³ by 5 eV. The sphere's plasmon needs ε₁ near −3.5 and a small ε₂.", "From 1.61 eV to 2.07 eV, ε₁ is negative for one polarisation and positive for another, and that is the widest of several such stretches. But to count as hyperbolic it has to be larger in size than ε₂ in both, and no such range is 0.05 eV wide. Within that stretch it comes nearest at 1.80 eV, where ε is 6.3 + 27i across c and −6.4 + 26i along c."]}, "run_times": {"this_property": ["Our DFT code, r²SCAN single point with independent-particle optics (12 atoms, 300 k-points, 103 empty bands): 35 min on 4 vCPUs (AMD EPYC)."]}}